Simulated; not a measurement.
{"formula": "C6H24F2N12O10P2", "space_group": "P1", "property": "refractive index and optical absorption", "method": {"name": "r²SCAN+rVV10 by independent particles, moved to HSE06's gap, without excitons, local fields, phonons or spin–orbit coupling", "program": "dft", "known_error": "In our tests on three crystals of molecules or rare-gas atoms the refractive index was 6 to 9% too high, partly because their relaxed cells are denser than the measured ones."}, "notes": ["Local fields, which are strong in a molecule or a molecular ion, would lower the index most along its bonds, and can halve the birefringence, though they hardly changed a carbonate's.", "The onsets rest on HSE06's gap, which is too narrow in such crystals, and leave out excitons, which lower a real edge and so take back much of that error, or reverse it. In our two tests, that gap lay 0.3 and 0.4 eV above the measured edge of absorption.", "Coordinates of k are in the reciprocal axes of the conventional cell.", "The remaining notes are on the crystal's structure and ground state.", "In a crystal of molecules, the gap in r²SCAN+rVV10 was typically 35 to 45% narrower than by G₀W₀ in our tests."], "values": {"refractive_index_at_long_wavelengths": 1.59, "electronic_permittivity": 2.53, "refractive_index_at_589_nm": 1.61, "refractive_index_at_589_nm_by_polarisation": {"at 4° from c": 1.47, "at 13° from a": 1.67, "at 23° from b": 1.68}, "birefringence_at_long_wavelengths": 0.199, "birefringence_at_589_nm": 0.211, "abbe_number": 50, "onset_of_direct_absorption_at_1_per_μm_eV": 6.34, "onset_above_band_gap_eV": 0.04, "onset_of_direct_absorption_at_10_per_μm_eV": 6.51, "direct_absorption_at_589_nm_per_μm": 0, "efficiency_of_an_ideal_solar_cell_0.5_μm_thick_by_direct_absorption_percent": 0.0}, "structure": {"cell": {"a": 6.689, "b": 8.329, "c": 9.143, "alpha": 101.96, "beta": 90.96, "gamma": 98.62}, "sites": [["C", "1a", 0, 0, 0], ["C", "1a", 0.0437, 0.8965, 0.3339], ["C", "1a", 0.1634, 0.1414, 0.6828], ["C", "1a", 0.2437, 0.8083, 0.9841], ["C", "1a", 0.4111, 0.9518, 0.6623], ["C", "1a", 0.7911, 0.0814, 0.3437], ["H", "1a", 0.0042, 0.3284, 0.6963], ["H", "1a", 0.0748, 0.2044, 0.3556], ["H", "1a", 0.097, 0.2446, 0.0266], ["H", "1a", 0.1264, 0.8325, 0.652], ["H", "1a", 0.1357, 0.5609, 0.9793], ["H", "1a", 0.2063, 0.7115, 0.3211], ["H", "1a", 0.2672, 0.391, 0.6936], ["H", "1a", 0.2866, 0.1123, 0.0267], ["H", "1a", 0.3226, 0.7073, 0.646], ["H", "1a", 0.3978, 0.6194, 0.9649], ["H", "1a", 0.4358, 0.4556, 0.4916], ["H", "1a", 0.4816, 0.2031, 0.6946], ["H", "1a", 0.4866, -0.0115, 0.3258], ["H", "1a", 0.5449, 0.2003, 0.3527], ["H", "1a", 0.6451, 0.824, 0.6413], ["H", "1a", 0.7203, 0.0354, 0.6718], ["H", "1a", 0.6919, 0.9172, 0.976], ["H", "1a", 0.7258, 0.832, 0.3248], ["H", "1a", 0.7724, 0.131, 1.0022], ["H", "1a", 0.8382, 0.4284, 0.0927], ["H", "1a", 0.8305, 0.3774, 0.9159], ["H", "1a", 0.8765, 0.324, 0.3468], ["H", "1a", 0.924, 0.7497, 0.9592], ["H", "1a", 0.9411, 0.6443, 0.3084], ["P", "1a", 0.5249, 0.51, 0.2786], ["P", "1a", 0.6738, 0.529, 0.7408], ["O", "1a", 0.0151, 0.0305, 0.6713], ["O", "1a", 0.1899, 0.0091, 0.3459], ["O", "1a", 0.3937, 0.9176, 0.996], ["O", "1a", 0.3993, 0.4041, 0.3794], ["O", "1a", 0.485, 0.5389, 0.6486], ["O", "1a", 0.497, 0.688, 0.3129], ["O", "1a", 0.6906, 0.638, 0.8949], ["O", "1a", 0.7109, 0.3524, 0.7336], ["O", "1a", 0.7377, 0.4726, 0.2682], ["O", "1a", 0.915, 0.3854, 0.0067], ["N", "1a", 0.0467, 0.8447, 0.9859], ["N", "1a", 0.0622, 0.7371, 0.3206], ["N", "1a", 0.1413, 0.1321, 0.0222], ["N", "1a", 0.1474, 0.302, 0.7], ["N", "1a", 0.255, 0.6468, 0.9649], ["N", "1a", 0.2738, 0.818, 0.6489], ["N", "1a", 0.3612, 0.107, 0.6819], ["N", "1a", 0.6056, 0.9382, 0.6563], ["N", "1a", 0.5952, 0.0899, 0.3413], ["N", "1a", 0.8061, 0.0154, 0.9943], ["N", "1a", 0.8447, 0.9285, 0.3324], ["N", "1a", 0.9264, 0.2173, 0.3576], ["F", "1a", 0.4151, 0.4232, 0.1223], ["F", "1a", 0.8555, 0.6092, 0.653]], "relaxed_in": "r²SCAN+rVV10", "starting_structure": "a measured one from the Crystallography Open Database"}, "ground_state": {"method": "r²SCAN+rVV10", "program": "dft", "energy_above_hull_meV_per_atom": 30, "magnetic_order": "none"}, "notes_on_the_results": {"notes": ["Every transition is moved up by 1.07 eV, which makes the least direct gap 6.34 eV, as in HSE06. The band gap in HSE06 is 6.30 eV, and without phonons nothing is absorbed between the two.", "The transition across r²SCAN+rVV10's least direct gap, at a point near k = (0.42, 0.22, −0.35), is weak: its Kane energy 2|p|²/m is 0.34 eV, as a mean over polarisations. The first transition at that point whose mean Kane energy is 1 eV or more lies 0.39 eV higher.", "Some polarisation reaches 1 per μm at 6.34 eV, and at 6.52 eV all of them do, a spread of 0.18 eV. The first polarisation lies nearly perpendicular to the ac plane and the last nearly perpendicular to the ab plane, 89° apart.", "Up to 13 eV, the mean ε₂, smoothed by 0.1 eV, has peaks of 3.0 at 6.8 eV and 1.7 at 9.3 eV.", "The remaining notes are on the crystal's structure and ground state.", "Its volume ends 7% smaller and its cell's c ends 6% shorter than in the measured structure from which it began. The calculation leaves out thermal and zero-point expansion."]}, "run_times": {"this_property": ["HSE06 single point with band energies (56 atoms, 12 k-points, bands at 8 k-points): 62 s on 16 vCPUs (Intel Xeon).", "r²SCAN+rVV10 single point with independent-particle optics (56 atoms, 36 k-points, 18-point k-mesh for the optics, 222 bands, k·p interpolation between the k-points): 94 s on 16 vCPUs (Intel Xeon).", "r²SCAN+rVV10 single point with independent-particle optics (56 atoms, 36 k-points, 1 k-point for the optics, 87 empty bands): 35 s on 16 vCPUs (AMD EPYC).", "Together these used 51 vCPU-minutes."]}}